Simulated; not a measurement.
{"formula": "Y3Ni4P4", "space_group": "Immm", "property": "relaxed structure and formation energy", "method": {"name": "r²SCAN", "program": "dft", "known_error": "On compounds other than oxides and halides in our tests, it missed measured formation enthalpies by 0.06 eV per atom and volumes by 1.6% on average. Its competing phases and elements may have used one too. Put on one zero, their energies agreed within 0.13 meV per atom in nine of ten, but about one magnetic run in fifty ended in another state."}, "notes": ["A learned potential took the relaxation's first steps, and DFT finished it. No distortion of lower symmetry was looked for, except any that an order of spins or orbitals brings, so the crystal may be unstable against one.", "The hull is built from a list of measured and predicted phases of these elements, in the same method. Most of those were relaxed by a learned potential and then loosely by DFT, which in a few left the potential's cell as it was.", "In our tests the cohesive energies of 22 transition metals missed by 0.4 eV per atom on average, and a compound carries its elements' errors in proportion.", "The states at the Fermi level are averaged over about 0.1 eV.", "A label such as Y1 counts that element's sites, in the structure's order.", "The formation energy is relative to hcp Y (ferromagnetic in r²SCAN, unlike the real metal; the moments lower that metal by about 40 meV per Y atom), ferromagnetic fcc Ni and black P (measured enthalpies usually start from red P or else from white P, which lies higher).", "Our list of phases has no other structure of this formula, so none was compared."], "values": {"formation_energy_eV_per_atom": -1.235, "energy_above_hull_meV_per_atom": 11, "cohesive_energy_eV_per_atom": 5.28, "band_gap_eV": 0.0, "states_at_fermi_level_per_eV_per_atom": 0.39, "unenhanced_sommerfeld_coefficient_mJ_per_K2_per_mol_of_atoms": 0.93, "density_g_per_cm3": 6.11, "volume_Å3_per_atom": 15.44, "magnetic_order": "none", "dimensions_of_bonding": 3, "is_polar": false, "nearest_neighbours_Å": {"Ni–P": 2.17, "Y–Ni": 2.92, "Y–P": 2.92}, "neighbours": {"Y1": "4 Ni at 2.92 Å and 8 P at 2.98 Å", "Y2": "6 P (4 at 2.92 and 2 at 2.94 Å) and 8 Ni (6 at 2.99 and 2 at 3.00 Å) [YP₆ trigonal prism; 1 more P at 3.56 Å]", "Ni1": "4 P (2 at 2.30 and 2 at 2.33 Å), 4 Ni at 2.73 Å and 4 Y (2 at 2.99 and 2 at 3.00 Å) [NiP₄ tetrahedron, angles 108 to 114°]", "Ni2": "3 P (2 at 2.17 and 1 at 2.24 Å) and 6 Y (2 at 2.92 and 4 at 2.99 Å) [NiP₃ trigonal plane]", "P1": "2 Ni at 2.17 Å, 1 P at 2.36 Å and 6 Y (2 at 2.94 and 4 at 2.98 Å)", "P2": "5 Ni (1 at 2.24, 2 at 2.30 and 2 at 2.33 Å) and 4 Y at 2.92 Å"}, "shortest_distances_of_other_pairs_Å": {"Y–Y": 3.85}, "lowest_mixture_of_other_formulas": [{"formula": "Y6Ni20P13", "space_group": "P-6", "share_of_atoms": 0.506, "formation_energy_eV_per_atom": -0.968, "structure_is_from": "the Materials Project"}, {"formula": "YNiP", "space_group": "P6_3/mmc", "share_of_atoms": 0.312, "formation_energy_eV_per_atom": -1.334, "structure_is_from": "the Materials Project"}, {"formula": "YP", "space_group": "Fm-3m", "share_of_atoms": 0.182, "formation_energy_eV_per_atom": -1.872, "structure_is_from": "the Materials Project"}], "energy_above_that_mixture_meV_per_atom": 11}, "structure": {"cell": {"a": 3.849, "b": 3.883, "c": 22.727}, "sites": [["Y", "2a", 0, 0, 0], ["Y", "4j", 0.5, 0, 0.1494], ["Ni", "4i", 0, 0, 0.2506], ["Ni", "4j", 0.5, 0, 0.4043], ["P", "4i", 0, 0, 0.448], ["P", "4j", 0.5, 0, 0.3059]], "relaxed_in": "r²SCAN", "before_relaxation": {"source": "a calculated one from the Alexandria database", "space_group": "Immm", "cell": {"a": 3.869, "b": 3.893, "c": 22.885}, "sites": [["Y", "2a", 0, 0, 0], ["Y", "4j", 0.5, 0, 0.1492], ["Ni", "4i", 0, 0, 0.2505], ["Ni", "4j", 0.5, 0, 0.4044], ["P", "4i", 0, 0, 0.4485], ["P", "4j", 0.5, 0, 0.3063]]}}, "notes_on_the_results": {"notes": ["Through its 8 P, Y1 shares faces with 4 Y, edges with 8 Y and 4 Ni, and corners with 8 Y and 8 Ni. Through its 6 P, Y2 shares faces with 2 Y, edges with 4 Y and 8 Ni, and corners with 8 Y (Y–P–Y 137 to 139°) and 8 Ni. Through its 4 P, Ni1 shares edges with 4 Y and 4 Ni, and corners with 8 Y and 8 Ni (Ni–P–Ni 113 to 123°). Through its 3 P, Ni2 shares edges with 6 Y, and corners with 4 Y and 6 Ni (Ni–P–Ni 123 to 125°).", "The relaxed crystal is itself among the listed phases, one from Alexandria.", "No lower state came from starting with parallel or opposed spins."]}, "run_times": {"relaxation_and_ground_state": ["The learned potential PET-OMat, first guess at the structure, which DFT may not use (11 atoms): 10 s on 4 vCPUs (AMD EPYC).", "r²SCAN single point, 7 runs (11 atoms): from 12 s (200 k-points, light settings) to 37 s (243 k-points, spin-polarised, light settings) on 4 vCPUs (AMD EPYC), summing to 2.5 min.", "r²SCAN single point, 5 runs: from 9 s (11 atoms, 640 k-points) to 22 s (22 atoms, 100 k-points, spin-polarised, light settings) on 16 vCPUs (AMD EPYC), summing to 81 s.", "r²SCAN relaxation (11 atoms, 240 k-points, 5 steps): 13 s on 16 vCPUs (AMD EPYC).", "r²SCAN single point with band energies (11 atoms, 256 k-points, bands at 206 k-points): 14 s on 16 vCPUs (AMD EPYC).", "Together these used 40 vCPU-minutes."]}}